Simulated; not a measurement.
{"formula": "SrLa2S2F4", "space_group": "I4/mmm", "property": "point defect", "of": {"defect": "O on F's site"}, "method": {"name": "r²SCAN supercell at one k-point, searched from several starting structures in PBEsol, corrected for its size, and set against HSE06's band edges", "program": "VASP 6.6.1, with our DFT code for the band edges and the permittivity, and pydefect 0.10.1 for the correction", "known_error": "Twenty-four acceptors' levels were 0.26 eV from measured ones on average, and mostly too deep; formation energies were 0.5 eV off for Schottky and Frenkel pairs, nearly all in halides, and a like calculation of neutral oxygen vacancies was 0.8 eV off."}, "notes": ["Charges from +1 to −1 were calculated, in a supercell of 81 atoms whose images lie 12.2 Å apart. There, at one mean-value k-point, away from Γ, VASP relaxed ten defect structures with PBEsol, and then, with r²SCAN, the best at each charge that the defect held. A relaxation stops, often at its first step in the second functional, once it is predicted to gain under 4 meV more in the first or 8 meV in the second, and that gain is counted. One that runs out of steps may have up to 50 meV left. The size correction (after Kumagai and Oba) uses a static permittivity of 11.3 to 14.9 by axis.", "Only the nearest neighbours are listed, so longer bonds may be left out.", "The remaining notes are on the crystal's structure and ground state.", "The gap in r²SCAN is typically 20 to 30% too narrow, by our tests."], "caution": "Some of these results are doubtful; see the notes after them.", "values": {"stable_charges": null, "transition_levels": null, "formation_energy_with_fermi_level_at_valence_band_top_eV": null, "formation_energy_with_fermi_level_in_mid_gap_eV": null}, "structure": {"cell": {"a": 4.062, "c": 19.747}, "sites": [["Sr", "2a", 0, 0, 0], ["La", "4e", 0, 0, 0.345], ["S", "4e", 0, 0, 0.1966], ["F", "8g", 0, 0.5, 0.0726]], "relaxed_in": "r²SCAN", "starting_structure": "a calculated one, made by putting other elements into a structure from the Materials Project or the Crystallography Open Database and relaxing it with the learned potential PET-OMat"}, "ground_state": {"method": "r²SCAN", "program": "our DFT code", "energy_above_hull_meV_per_atom": 1, "magnetic_order": "none"}, "notes_on_the_results": {"notes": ["The band edges are HSE06's, by our DFT code, 2.7 eV apart. Aligned by the mean electrostatic potential, HSE06's valence-band top lies 0.33 eV below r²SCAN's, and its conduction-band bottom 0.18 eV above r²SCAN's, whose gap is 2.24 eV with the supercell's settings. Unless it is said below, a deep level stays put while those edges move, so its depth changes by that edge's shift.", "The defect's levels aren't settled, since at a charge of +1 a run didn't finish or didn't settle.", "The study goes on without counting those runs of the defect, so none of the numbers below is settled. As the Fermi level rises through the gap, the defect's charge goes from +1 to 0, then −1. (+1/0) lies 0.63 eV above the valence-band top and 2.11 eV below the conduction-band bottom. (0/−1) lies 0.64 eV above the valence-band top and 2.11 eV below the conduction-band bottom: its hole traps itself on and around one S (one with 5 La neighbours). That comes from the closed shell's own orbital, counted from the band edge, which avoids the self-interaction that spreads such a carrier. This level moves with that edge, so HSE06's shift is no part of its depth. A missing state could only deepen the acceptor level.", "At a charge of −1, it has 2 La at 2.35 Å, 2 Sr at 2.49 Å and 5 F at 2.96 to 3.04 Å, where F had 2 Sr at 2.49 Å, 2 La at 2.60 Å and 5 F at 2.87 Å. At a charge of +1, it has 1 S at 1.71 Å, 2 La at 2.44 Å, 1 Sr at 2.66 Å and 2 F at 2.67 Å, where F had 2 Sr at 2.49 Å, 2 La at 2.60 Å and 5 F at 2.87 Å (of which 1 Sr is now 3.82 Å away and 3 F are now 3.46 to 3.74 Å away), and lies 1.2 Å off the site. At a charge of 0 the defect has the trapped hole. 46% of its orbital is on one S, with 24% on one O and 6% on another S nearby. The first S's 5 bonds to La, of 2.88 to 3.00 Å, lengthen by between 0.00 and 0.20 Å.", "Formation energy, not settled: 0.48 eV with the Fermi level in mid-gap (0.58 eV at the valence-band top and −0.90 eV at the conduction-band bottom), under the conditions of growth that favour the defect most, with chemical potentials, counted from the elements at 0 K, of −2.40 eV for O and −4.01 eV for F, in equilibrium with solid SrF₂ from the Materials Project, solid LaSF from the Materials Project, solid SrS from the Materials Project, solid La₂O₂S from the Materials Project and solid SrSO₄ from the Materials Project. Where the energy is below zero, the defect would form until it had moved the Fermi level.", "At a charge of 0 the defect can capture an electron from the conduction-band bottom, which frees 2.11 eV. Its luminescence isn't settled, since its levels aren't, so these numbers are only for information. The atoms then move, by 3.2 amu^½ Å in mass-weighted distance, and give 0.86 eV to phonons, so the emission peaks at 1.25 eV. Of that relaxation, 0.29 eV is the correction for the cell's size, mostly for the ions' polarisation beyond it. The motion and its forces are only those within the cell. By the forces that set off that motion, the phonons' mean energy is 32 meV, and so the Huang–Rhys factor is 27. That makes the band 0.39 eV wide at half its height in the cold, and 0.53 eV at 300 K. The two states' parabolas cross 0.45 eV up, which is the classical barrier to capture without light. Any error in HSE06's gap passes into these energies.", "At a charge of +1 at least one starting structure didn't settle, or rearranged the whole cell, and is left out. Much of the conduction-band bottom lies on La, whose 4f levels r²SCAN misplaces, so the defect's levels are less sure than usual. Not every starting structure settled in the search for a distortion that traps a hole at a charge of −1, so a lower state at a charge of 0 may have been missed."]}, "run_times": {"this_property": ["Our DFT code, r²SCAN single point (9 atoms, 64 k-points): 6 s on 4 vCPUs (Intel Xeon).", "Our DFT code, HSE06 single point with band energies (9 atoms, 64 k-points, bands at 1 k-point): 9.2 min on 16 vCPUs (Intel Xeon).", "Our DFT code, r²SCAN single point with band energies (9 atoms, 147 k-points, bands at 4 k-points): 8 s on 4 vCPUs (Intel Xeon).", "Our DFT code, r²SCAN DFPT Γ-point phonons, permittivity and Born charges with their ground state (9 atoms, 100 k-points, further k-points of its own for the field's response): 20 s on 16 vCPUs (AMD EPYC).", "pydefect, finite-size charge corrections, 14 runs: 2 to 4 s each on 4 vCPUs, summing to 32 s.", "Its runs, timed or not, include those on the perfect crystal, and any on an element, but not those behind its hull of competing phases."]}}